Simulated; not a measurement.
{"formula": "FeCr2O4", "space_group": "Cmcm", "property": "relaxed structure and formation energy", "method": {"name": "r²SCAN+U (U = 2.5 eV on Fe and 1 eV on Cr)", "program": "dft", "known_error": "On oxides and halides with a U in our tests, it missed measured formation enthalpies by 0.03 eV per atom and volumes by 1% on average. Its competing phases and elements may have used any of our builds. Put on one zero, their energies agreed within 0.13 meV per atom in nine of ten, but about one magnetic run in fifty ended in another state."}, "notes": ["The hull is built from a list of measured and predicted phases of these elements, in the same method. Most of those were relaxed by a learned potential and then loosely by DFT, which in a few left the potential's cell as it was.", "The energies of the metals with a U, and of O₂, F₂ and Cl₂, each have a shift that is fitted to measured formation enthalpies.", "A label such as O1 counts that element's sites, in the structure's order.", "The formation energy is relative to Fe's fitted energy, Cr's fitted energy and O₂'s fitted energy.", "A real form can lie above another if it is made at high pressure or temperature. DFT can also misrank two forms, as r²SCAN puts rutile above anatase, and hcp Co above bcc.", "Its gap is called direct or indirect in the zone of the magnetic cell, which is twice as large as the crystal's primitive cell and folds its bands.", "In our tests on oxides, the gap in r²SCAN with a U missed measured ones by 0.5 eV on average, and was about as often too wide as too narrow.", "r²SCAN+U can choose the wrong magnetic order, or give one to a crystal that really has none."], "caution": "Some of these results are doubtful; see the notes after them.", "structure": {"cell": {"a": 2.906, "b": 9.5, "c": 9.72}, "sites": [["Fe", "4c", 0, 0.1163, 0.25], ["Cr", "8f", 0, 0.3684, 0.0714], ["O", "4a", 0, 0, 0], ["O", "4c", 0, 0.4619, 0.25], ["O", "8f", 0, 0.2682, 0.6113]], "relaxed_in": "r²SCAN+U (U = 2.5 eV on Fe and 1 eV on Cr)", "before_relaxation": {"source": "a calculated one from the Materials Project", "space_group": "Cmcm", "cell": {"a": 2.951, "b": 9.737, "c": 9.86}, "sites": [["Fe", "4c", 0, 0.1151, 0.25], ["Cr", "8f", 0, 0.3672, 0.0719], ["O", "4a", 0, 0, 0], ["O", "4c", 0, 0.4629, 0.25], ["O", "8f", 0, 0.2683, 0.6118]]}}, "values": {"formation_energy_eV_per_atom": -2.048, "energy_above_hull_meV_per_atom": 117, "band_gap_eV": 1.65, "gap_is_direct": false, "least_direct_gap_eV": 2.18, "density_g_per_cm3": 5.54, "volume_Å3_per_atom": 9.59, "magnetic_order": "antiferromagnetic", "kind_of_order_is_decided_in_this_method": true, "net_moment_μB_per_formula_unit": 0.0, "dimensions_of_bonding": 3, "is_polar": false, "nearest_neighbours_Å": {"Cr–O": 1.95, "Fe–O": 2.06}, "neighbours": {"Fe": "8 O (2 at 2.06, 4 at 2.27 and 2 at 2.67 Å)", "Cr": "6 O at 1.95 to 2.04 Å [CrO₆ octahedron, angles 82 to 97°]", "O1": "4 Cr at 2.04 Å and 2 Fe at 2.67 Å", "O2": "2 Cr at 1.95 Å and 2 Fe at 2.06 Å", "O3": "3 Cr (2 at 1.99 and 1 at 2.01 Å) and 2 Fe at 2.27 Å"}, "shortest_distances_of_other_pairs_Å": {"Cr–Cr": 2.86, "Fe–Fe": 2.91, "Fe–Cr": 2.96}, "lowest_mixture_of_other_formulas": [{"formula": "Cr2O3", "space_group": "R-3c", "share_of_atoms": 0.571, "formation_energy_eV_per_atom": -2.375, "structure_is_from": "the Materials Project"}, {"formula": "Fe2CrO4", "space_group": "Imma", "share_of_atoms": 0.4, "formation_energy_eV_per_atom": -1.897, "structure_is_by_analogy": true}, {"formula": "Fe", "share_of_atoms": 0.029}], "energy_above_that_mixture_meV_per_atom": 68}, "measured": ["Measured on FeCr2O4 (Fddd): band gap 2.5 eV (single crystal, 10 K, optical conductivity onset from reflectivity).", "Measured on FeCr2O4 (chromite, spinel, Fd-3m): density 5.09 g/cm³ (298 K).", "Measured on FeCr2O4 (chromite, Fd-3m): density 5.086 g/cm³.", "Measured on FeCr2O4 (Fd-3m): formation enthalpy -1450 kJ/mol (298 K, thermochemical tables).", "Measured on FeCr2O4 (Fd-3m): formation enthalpy -1446 kJ/mol (298 K).", "Measured on FeCr2O4 (chromite, Fd-3m): formation enthalpy -1444.7 kJ/mol (298 K).", "Measured on FeCr2O4 (spinel, Fd-3m): saturation moment per atom 0.12 μB (4.2 K, at 10 kOe).", "Measured on FeCr2O4 (spinel, Fd-3m): saturation moment per atom 0.12 μB (4 K).", "Measured on FeCr2O4 (phase not stated): saturation moment per atom 0.12 μB (4.2 K, measured at 10 kOe).", "Measured on Cr2FeO4 (Fd-3m): volume 10.50 Å³/atom (diffraction)."], "notes_on_the_results": {"notes": ["A learned potential took the relaxation's first steps, and DFT finished it. Its relaxation looked for no distortion of lower symmetry, except any that an order of spins or orbitals brings. A separate calculation of its harmonic phonons, in the same method, gave an imaginary mode. That may mean that the crystal would distort at 0 K, but in a metal or a magnet it can also be only an error of that calculation. These values are for the structure as given.", "Through its 8 O, Fe shares faces with 2 Fe, edges with 10 Cr, and corners with 2 Fe and 4 Cr. Through its 6 O, Cr shares edges with 5 Fe and 5 Cr, and corners with 2 Fe and 3 Cr (Cr–O–Cr 126 to 180°).", "The crystal lies 117 meV per atom above another structure of this formula, in space group I4_1/amd. That structure has a formation energy of −2.165 eV per atom and 10.7 Å³ per atom, and is listed with 14 atoms in its primitive cell. On its own mesh of k-points, that structure's gap is 2.0 eV in r²SCAN+U (a full calculation may find another magnetic order, and a gap that differs by about 1 eV).", "The relaxed crystal is itself among the listed phases, one from the Materials Project, and the Materials Project or the COD lists a sample in its space group.", "The lowest calculated mixture of competing phases rests on the fitted energy of Fe, with which that metal's compounds are usually off by 0.1 eV for each of its atoms, and seldom by over 0.3. Alloys and other metal-rich compounds of Fe are left out in r²SCAN+U, and one of them might lower the mixture.", "Occupations of the d shells' natural orbitals, out of 1 for each spin, with U = 1 eV on Cr and 2.5 eV on Fe: Fe, majority 1.00 × 2, 0.99 × 3 and minority 0.96, 0.10, 0.06 × 2, 0.05; Cr, majority 0.99, 0.98 × 2, 0.32, 0.30 and minority 0.24, 0.22, 0.10 × 3.", "The electrons with a U may settle in several states, and this is the lowest that a search found in this cell."]}, "run_times": {"relaxation_and_ground_state": ["r²SCAN+U single point, 27 runs (spin-polarised): from 12 s to 29 s (both of those: 14 atoms, 48 k-points, light settings) on 4 vCPUs, summing to 8.3 min.", "r²SCAN+U single point, 2 runs (spin-polarised): 12 s (14 atoms, 324 k-points) and 13 s (28 atoms, 144 k-points) on 16 vCPUs (AMD EPYC).", "r²SCAN+U search for the lowest filling of the orbitals, 2 runs (spin-polarised, light settings): 24 s (28 atoms, 12 k-points) and 94 s (14 atoms, 24 k-points) on 4 vCPUs (AMD EPYC).", "r²SCAN+U relaxation, 2 runs (spin-polarised, 6 steps): 13 s (14 atoms, 80 k-points) and 17 s (28 atoms, 32 k-points) on 16 vCPUs (AMD EPYC).", "r²SCAN+U single point (14 atoms, 48 k-points, light settings): 11 s on 4 vCPUs (AMD EPYC).", "r²SCAN+U single point with band energies, 3 runs (28 atoms, 144 k-points, spin-polarised): from 19 s (bands at 17 k-points) to 32 s (bands at 76 k-points) on 16 vCPUs (AMD EPYC), summing to 74 s.", "Together these used 76 vCPU-minutes."]}}